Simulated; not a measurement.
{"formula": "RbNaNiP2", "space_group": "Cmcm", "property": "electric field gradients and quadrupole couplings", "method": {"name": "r²SCAN", "program": "our DFT code", "known_error": "In our tests on 74 crystals, 83 quadrupole couplings of various elements lay typically 10% from the measured ones, and within 25% four times in five, though small ones can be far off."}, "notes": ["The gradients are for atoms at rest. Vzz is the tensor's principal value of largest size. A coupling is the size of eQVzz/h, for the isotope's tabulated quadrupole moment Q (Stone, IAEA, INDC(NDS)-0833, 2021).", "The gradient at Ni is less sure than the known error says. In our repeats of gradients over 0.3 × 10²¹ V/m² that passed our other checks, our DFT code's and VASP's sizes differed by over a quarter at 17 of 48 sites of Ni and 12 of 44 of Ir, against 4% of all others."], "structure": {"cell": {"a": 6.559, "b": 12.188, "c": 5.545}, "sites": [["Rb", "4c", 0, 0.396, 0.25], ["Na", "4c", 0, 0.7908, 0.25], ["Ni", "4a", 0, 0, 0], ["P", "8g", 0.1658, 0.1124, 0.25]], "relaxed_in": "r²SCAN", "starting_structure": "a calculated one, made by putting other elements into a structure from the Materials Project or the Crystallography Open Database and relaxing it with the learned potential PET-OMat"}, "values": {"sites": {"Rb": {"Vzz_1e21_V_per_m2": -3.85, "asymmetry": 0.15, "isotope": "87Rb", "quadrupole_coupling_size_MHz": 12.4, "highest_NQR_line_MHz": 6.23}, "Na": {"Vzz_1e21_V_per_m2": -0.56, "asymmetry": 0.34, "Vzz_axis": "along b", "isotope": "23Na", "quadrupole_coupling_size_MHz": 1.4, "highest_NQR_line_MHz": 0.712}, "Ni": {"Vzz_1e21_V_per_m2": -3.58, "asymmetry": 0.59, "isotope": "61Ni", "quadrupole_coupling_size_MHz": 14.0, "highest_NQR_line_MHz": 7.4}, "P": {"Vzz_1e21_V_per_m2": 6.08, "asymmetry": 0.3}}}, "ground_state": {"method": "r²SCAN", "program": "our DFT code", "energy_above_hull_meV_per_atom": 0, "magnetic_order": "none"}, "notes_on_the_results": {"notes": ["The remaining notes are on the crystal's structure and ground state.", "At its size, the gap in r²SCAN is typically 20 to 40% too narrow, by our tests, and can be under half the real one."]}, "run_times": {"this_property": ["Our DFT code, r²SCAN single point with electric field gradients (10 atoms, 200 k-points): 18 s on 4 vCPUs (Intel Xeon)."]}}